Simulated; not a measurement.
{"molecule": "In(hmds)", "what": "The cross section and rate for the ionisation of (bis(trimethylsilyl)amido)indium by electrons, with its polarisability, in the gas", "formula": "C6H18InNSi2", "ligands": {"hmds": "bis(trimethylsilyl)amido"}, "about": "Each species is calculated as one molecule in vacuum, in its lowest form found. Molecules are chosen to fill series, and some have never been made.", "series": ["The ions of M(hmds), in the gas", "The ions of InX, in the gas", "The ions of InEtₙ(hmds), in the gas"], "method": {"structure": "The lowest form found of the neutral, a singlet, from starts that the learned potential OrbMol-v2 proposed. It was relaxed in ωB97X-D3(BJ), in PySCF.", "cross_section": "The binary-encounter-Bethe (BEB) model of Kim and Rudd (Phys. Rev. A 50, 3954), a formula with no fitted constant, on the binding and kinetic energies of Hartree–Fock orbitals from PySCF 2.15.1. Those are in def2-TZVP. The level with the largest share (93%) of the orbital that ωB97X-D3(BJ)'s ion lacks is moved to ωB97M-V's vertical ionisation energy, as is any that lies above that, and the others keep Hartree–Fock's energies, which are often too deep. The rates depend strongly on those levels, so they're rougher than the peak. It's the total over all the ions that a collision gives, but leaves out excitation followed by autoionisation. Orbitals of like energies are listed together. Atoms beyond Ne have that basis uncontracted, and SBKJC core potentials, after Huo and Kim (Chem. Phys. Lett. 319, 576). Ionisation from those cores is left out.", "on_G₀W₀'s_levels": "The same sum, on ωB97X-D3(BJ)'s orbitals in that basis, with their binding energies from PySCF's G₀W₀ (density-fitted, by analytic continuation), and with no level moved. Each estimates a band of the photoelectron spectrum, without spin–orbit coupling, though beyond about 20 eV a real band often breaks up into satellites. Levels that DFT puts deeper than 40 eV only keep DFT's energies, and are marked so. A level's make-up is Löwdin's, in the free atoms' orbitals.", "dipole_and_polarisability": "ωB97M-V without its VV10 term, in PySCF, with all electrons in x2c-TZVPPall and diffuse functions. The polarisability is the electronic part alone, from the dipole in small static fields."}, "checks_against_measurements": ["On 13 measured peak cross sections of main-group molecules (etchants, CO2 and halides of Si, Ga, Ge and Sn), BEB on Hartree–Fock's levels is off by a mean of 1.54 Å² (20.6%), and it misses the limits that were set beforehand (20% in values, 50% in their differences, and 85% of those with the right sign). Its mean signed error is -9.8%, and its largest is 3.71 Å². Its differences between related molecules are 38% off, and 10 of the 11 that are clearly not zero have the right sign. On those 13, BEB on G₀W₀'s levels is off by 22.7%, and misses the limits too. On 7 more (alcohols, oxides of nitrogen and C2H2), which are too few to judge, the two are off by 12.5% and 20.6%, or 16.1% and 19.5% with a rough value for SiMe4.", "The rates, and the cross sections away from the peak, aren't checked.", "On 240 measured photoelectron bands up to 20 eV, of 50 small closed-shell molecules with no metal (matched in order), G₀W₀ is off by a mean of 0.24 eV (1.6%) and at most 1.0 eV, which passes the limit of 3% that was set beforehand. On 58 measured first bands of closed shells, many with heavy atoms, G₀W₀ is off by a mean of 0.15 eV (1.3%) and at most 0.5 eV, which passes the limit of 3% that was set beforehand. Radicals' aren't checked.", "On 16 measured polarisabilities (of hydrides, halides, three metallocenes and OsO4), ωB97M-V is off by a mean of 0.31 Å³ (3.6%), which passes the limit of 6% that was set beforehand, as do its trends. It had no case like this one, so this counts as unchecked."], "vertical_ionisation_energy_eV": {"ωB97M-V": 8.14, "PBE0-D3(BJ)": 7.88, "r²SCAN-D4": 7.79, "B2GP-PLYP-D3(BJ)": 8.11}, "Hartree–Fock_orbitals_[binding_eV,kinetic_eV,electrons]": [[8.2, 24.3, 2, "moved to the ionisation energy"], [9.7, 37.4, 2], [11.4, 29.6, 6], [12.3, 28.6, 2], [12.7, 33.7, 2], [13.4, 30.8, 2], [14.2, 26.4, 8], [14.7, 25.1, 4], [15.1, 24.3, 6], [15.5, 23.4, 6], [16.3, 23.0, 2], [17.8, 24.7, 2], [24.9, 32.9, 8], [25.6, 41.6, 2], [26.1, 29.8, 2], [27.1, 101.2, 2], [27.5, 122.2, 8], [29.5, 54.8, 2], [96.9, 89.5, 6], [144.2, 59.8, 2], [304.6, 435.9, 12], [421.4, 601.9, 2]], "BEB_cross_section_Å²": {"10 eV": 0.524, "12 eV": 1.46, "15 eV": 4.05, "20 eV": 10.9, "30 eV": 20.3, "50 eV": 28.0, "70 eV": 29.4, "100 eV": 28.4, "200 eV": 22.4, "500 eV": 13.1, "1000 eV": 7.96}, "its_peak": {"eV": 72, "Å²": 29.4}, "BEB_rate_coefficient_for_Maxwellian_electrons_m³_per_s": {"kT = 2 eV": {"value": 8.8e-16, "with_the_methods'_highest_and_lowest_ionisation_energies": [8.8e-16, 1e-15]}, "kT = 3 eV": {"value": 6.4e-15, "with_the_methods'_highest_and_lowest_ionisation_energies": [6.4e-15, 6.9e-15]}, "kT = 5 eV": {"value": 4e-14, "with_the_methods'_highest_and_lowest_ionisation_energies": [4e-14, 4.1e-14]}, "kT = 10 eV": {"value": 2.1e-13, "with_the_methods'_highest_and_lowest_ionisation_energies": [2.1e-13, 2.1e-13]}}, "on_G₀W₀'s_levels": {"G₀W₀_levels_[binding_eV,kinetic_eV,electrons,make-up]": [[8.3, 30.5, 2, "40% In 5s, 27% N 2p"], [8.6, 38.6, 2, "59% N 2p, 28% C 2p"], [10.5, 30.5, 4, "66% C 2p"], [10.6, 28.0, 2, "54% C 2p, 20% In 5s"], [11.2, 29.0, 2, "47% C 2p, 21% N 2p"], [11.5, 34.5, 2, "37% C 2p, 35% N 2p"], [12.3, 30.6, 2, "30% C 2p, 28% N 2p"], [13.4, 27.0, 8, "58% C 2p, 39% H 1s"], [13.9, 25.7, 6, "58% C 2p, 33% H 1s"], [14.2, 24.1, 6, "58% C 2p, 34% H 1s"], [14.5, 23.4, 4, "54% C 2p, 29% H 1s"], [14.9, 23.3, 2, "48% C 2p"], [16.0, 24.7, 2, "33% C 2p, 30% N 2p"], [21.8, 33.9, 8, "51% C 2s, 38% H 1s"], [22.1, 55.1, 2, "32% C 2s, 23% H 1s"], [22.8, 36.6, 2, "44% C 2s, 30% H 1s"], [23.5, 90.9, 2, "67% In 4d"], [24.0, 118.8, 8, "97% In 4d"], [24.6, 51.0, 2, "48% N 2s"], [84.6, 89.8, 6, "100% In 4p", "DFT's"], [127.8, 60.5, 2, "100% In 4s", "DFT's"], [278.7, 435.5, 12, "99% C 1s", "DFT's"], [390.3, 601.4, 2, "100% N 1s", "DFT's"]], "BEB_cross_section_Å²": {"10 eV": 0.607, "12 eV": 2.01, "15 eV": 5.75, "20 eV": 13.7, "30 eV": 24.2, "50 eV": 32.2, "70 eV": 33.5, "100 eV": 32.1, "200 eV": 25.0, "500 eV": 14.6, "1000 eV": 8.8}, "its_peak": {"eV": 69, "Å²": 33.5}, "BEB_rate_coefficient_for_Maxwellian_electrons_m³_per_s": {"kT = 2 eV": 1.1e-15, "kT = 3 eV": 8.3e-15, "kT = 5 eV": 5e-14, "kT = 10 eV": 2.5e-13}, "agreement": "Its first level, at 8.29 eV, is 2% above ωB97M-V's vertical ionisation energy. Its peak is 14% above that on Hartree–Fock's levels, and its rate at kT = 3 eV is 29% above theirs."}, "in_ωB97M-V": {"dipole_moment_D": 0.86, "mean_polarisability_Å³": 25.7}, "atoms_in_ωB97X-D3(BJ)_Å": "In 0.000 0.000 0.000; C 3.751 2.265 0.503; Si 2.061 2.165 1.311; C 2.170 2.985 2.995; C 0.873 3.165 0.242; N 1.476 0.556 1.399; Si 1.978 -0.643 2.516; C 1.232 -0.388 4.219; C 3.842 -0.720 2.702; C 1.376 -2.317 1.891; H 4.086 3.312 0.411; H 4.508 1.719 1.086; H 3.728 1.826 -0.508; H 2.896 2.470 3.643; H 1.195 2.976 3.507; H 2.496 4.034 2.898; H 1.203 4.214 0.177; H 0.823 2.787 -0.795; H -0.150 3.167 0.655; H 1.557 0.567 4.661; H 0.131 -0.372 4.165; H 1.526 -1.197 4.908; H 4.334 -0.892 1.731; H 4.134 -1.535 3.384; H 4.241 0.219 3.119; H 1.697 -3.121 2.572; H 0.274 -2.372 1.837; H 1.780 -2.552 0.891", "run_times": ["ωB97X-D3(BJ) relaxations of a neutral species, with its vibrations, and its single points in four functionals and with spin–orbit coupling, and its ions at that structure, its Hartree–Fock orbitals and its dipole in small fields, in PySCF (28 atoms): 1,981 s on 16 vCPUs (AMD EPYC).", "ωB97X-D3(BJ) single points of a neutral and its cation, with the neutral's Hartree–Fock orbitals and G0W0 levels, in PySCF (28 atoms): 507 s on 16 vCPUs (Intel Xeon)."]}